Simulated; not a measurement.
{"formula": "Sc5Mg24", "space_group": "I-43m", "property": "magnetic ground state among collinear orders", "method": {"name": "r²SCAN", "program": "dft", "known_error": "On metals with no moment on V to Ni or in an f shell in our tests, it told rightly whether a magnet has a net moment or is an antiferromagnet in 4 of 7, gave moments to 7 of 18 that have no magnetic order, and made weak magnets' moments several times too large. Its competing phases and elements may have used any of our builds. Put on one zero, their energies agreed within 0.13 meV per atom in nine of ten, but about one magnetic run in fifty ended in another state."}, "notes": ["The moments are spins alone, and a site's is that within a sphere whose radius is about 0.4 of its atom's shortest bond.", "A label such as Sc1 counts that element's sites, in the structure's order.", "The polarisation is averaged over about 0.1 eV.", "r²SCAN can give a metal moments that are too large, or that the real one lacks, and can choose the wrong order."], "caution": "Some of these results are doubtful; see the notes after them.", "values": {"magnetic_order": "ferromagnetic", "kind_of_order_is_decided_in_this_method": true, "net_moment_μB_per_formula_unit": 1.76, "magnetisation_T": 0.031, "site_moments_μB": {"Sc1": 0.47, "Sc2": 0.13}, "spin_polarisation_at_fermi_level_percent": 23, "list_of_orders": [{"order": "parallel spins", "energy_meV_per_magnetic_atom": 0}, {"order": "spins opposed in 1/4 of the Sc1–Sc1 pairs at 9.52 Å", "energy_meV_per_magnetic_atom": 13.5}, {"order": "spins opposed in half of the Sc1–Sc1 pairs at 9.52 Å", "energy_meV_per_magnetic_atom": 23}, {"order": "spins opposed in all of the Sc1–Sc1 pairs at 9.52 Å", "energy_meV_per_magnetic_atom": 38}]}, "structure": {"cell": {"a": 10.996}, "sites": [["Sc", "2a", 0, 0, 0], ["Sc", "8c", 0.1836, 0.1836, 0.1836], ["Mg", "24g", 0.0903, 0.0903, 0.7201], ["Mg", "24g", 0.1438, 0.1438, 0.4626]], "relaxed_in": "r²SCAN", "starting_structure": "a calculated one from the Alexandria database"}, "ground_state": {"method": "r²SCAN", "program": "dft", "energy_above_hull_meV_per_atom": 11}, "notes_on_the_results": {"notes": ["By their coarse meshes of k-points, the list's energies can be several meV off.", "This is the lowest state found from five collinear starts. The list's distances and energies, per magnetic atom, are from rougher runs with fewer k-points, on the structure relaxed from parallel spins. With the full k-points, and relaxed only where that promised a gain, the best other state of short period (spins opposed in half of the pairs at 9.52 Å) lies 12.3 meV per magnetic atom higher. Most of the moment lies outside the spheres of the atoms that count as magnetic, so these energies aren't couplings between those atoms' spins. An order that turns over less often, as with two layers up and two down, or unevenly, as with one spin in four, lies closer to parallel spins, at +5.6 meV per magnetic atom with the full k-points, but isn't counted as the best other state. The list leaves out the state without moments, which lies at +53. The atoms that count as magnetic here are 1/5 of the Sc."]}}